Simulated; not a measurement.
{"formula": "Ni2ZrSn", "space_group": "Fm-3m", "property": "sound speeds, the Debye temperature, and rough estimates of the thermal conductivity", "method": {"name": "Christoffel's equation for sound, starting from the crystal as relaxed in RPBE", "program": "dft", "run_in": "RPBE", "by_quantity": ["Debye temperature, longitudinal speed of sound, transverse speed of sound: RPBE, from the elastic constants"], "in_general": "The elastic constants, from strained cells in the ground state's own method, give the speeds and the Debye temperature. Cahill's model gives the conductivity of a glass, and Slack's formula a rough one for the crystal, with no scattering calculated and the anharmonicity guessed from Poisson's ratio. In our test on 51 measured crystals, with r²SCAN's elastic constants, Slack's was typically off by a factor of 2.6, either way. The ground state's own program gives the stresses. Our own scripts fit the elastic constants to them, and apply the published formulas."}, "structure": {"cell": {"a": 6.365}, "sites": [["Ni", "8c", 0.25, 0.25, 0.25], ["Zr", "4a", 0, 0, 0], ["Sn", "4b", 0.5, 0.5, 0.5]], "relaxed_in": "RPBE", "starting_structure": "a measured one from the Crystallography Open Database"}, "values": {"longitudinal_sound_speed_of_a_polycrystal_in_km/s": 4.82, "shear_sound_speed_of_a_polycrystal_in_km/s": 2.28, "Debye_mean_of_the_sound_speeds_in_km/s": 2.53, "highest_sound_speed_in_any_direction_in_km/s": 5.17, "lowest_sound_speed_in_any_direction_in_km/s": 1.68, "acoustic_impedance_of_a_polycrystal_in_MRayl": 40.6, "Debye_temperature_from_the_elastic_constants_in_K": 298, "least_lattice_thermal_conductivity_at_300_K_by_Cahill's_model_in_W/(m_K)": 0.75, "lattice_thermal_conductivity_at_300_K_by_Slack's_formula_in_W/(m_K)": null}, "notes_on_the_results": {"notes": ["Sound, from the elastic constants by the DFT code's RPBE: in a polycrystal 4.82 km/s lengthwise and 2.28 in shear, from a bulk modulus of 138 GPa, a shear modulus of 43.8 GPa and a density of 8.43 g/cm³. Its acoustic impedance is 40.6 MRayl.", "The three waves' speeds in km/s are 4.48, 2.80 and 2.80 along a. Over all directions they range from 1.68 to 5.17.", "Debye temperature: 298 K, from a mean speed of 2.53 km/s, which is over the single crystal's directions and weights the slowest waves most.", "Cahill's model gives 0.75 W/(m K) at 300 K for the conductivity that its lattice would have as a glass, which is roughly the least that it could have.", "In RPBE it is a metal, whose electrons carry and scatter heat, so Slack's estimate is left out."]}, "run_times": {"this_calculation": ["RPBE relaxation in a fixed cell for the elastic constants, 2 runs (4 atoms, 16×16×16 k-mesh, 3 steps): 21 to 35 s each on 16 vCPUs (AMD EPYC)."]}}